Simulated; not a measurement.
{"formula": "Cs2Hg6S7", "space_group": "P4_2nm", "property": "relaxed structure and formation energy", "method": {"name": "r²SCAN+rVV10", "program": "dft", "known_error": "On compounds with a large volume per atom in our tests, it missed measured formation enthalpies by 0.06 eV per atom and volumes by 1.7% on average. Its competing phases and elements may have used any of our builds. Put on one zero, their energies agreed within 0.13 meV per atom in nine of ten, but about one magnetic run in fifty ended in another state."}, "notes": ["A learned potential took the relaxation's first steps, and DFT finished it. No distortion of lower symmetry was looked for, except any that an order of spins or orbitals brings, so the crystal may be unstable against one.", "The values with spin–orbit coupling rest on a further run, with no atom moved. All the others leave it out.", "The hull is built from a list of measured and predicted phases of these elements, in the same method. Most of those were relaxed by a learned potential and then loosely by DFT, which in a few left the potential's cell as it was.", "A label such as Hg1 counts that element's sites, in the structure's order.", "Our list of phases has no other structure of this formula, so none was compared.", "Without spin–orbit coupling, a narrow gap in r²SCAN+rVV10 of a compound of Sb, Te, Hg or Tl can be too wide as well as too narrow."], "values": {"formation_energy_eV_per_atom": -0.542, "energy_above_hull_meV_per_atom": 5, "cohesive_energy_eV_per_atom": 2.38, "band_gap_eV": 0.97, "gap_is_direct": true, "least_direct_gap_eV": 0.97, "density_g_per_cm3": 6.87, "volume_Å3_per_atom": 27.29, "magnetic_order": "none", "formation_energy_with_spin_orbit_eV_per_atom": -0.552, "band_gap_with_spin_orbit_eV": 0.96, "least_direct_gap_with_spin_orbit_eV": 0.96, "dimensions_of_bonding": 3, "is_polar": true, "nearest_neighbours_Å": {"Hg–S": 2.37, "Cs–S": 3.5}, "neighbours": {"Cs": "7 S at 3.50 to 3.60 Å", "Hg1": "3 S (1 at 2.37, 1 at 2.38 and 1 at 3.03 Å, the nearest two 170° apart) [HgS₃, flat, with angles of 89, 101 and 170°; 3 more S at 3.38 to 3.43 Å]", "Hg2": "4 S at 2.48 to 2.76 Å [HgS₄, with angles of 95 to 122°]", "S1": "2 Hg at 2.38 Å (111° apart) and 2 Cs at 3.56 Å", "S2": "4 Hg (1 at 2.37, 2 at 2.76 and 1 at 3.03 Å) and 2 Cs at 3.57 and 3.60 Å", "S3": "3 Hg (1 at 2.48, 1 at 2.54 and 1 at 2.55 Å) and 2 Cs at 3.50 and 3.54 Å"}, "shortest_distances_of_other_pairs_Å": {"Hg–Hg": 3.89}, "lowest_mixture_of_other_formulas": [{"formula": "Cs2Hg3S4", "space_group": "Ibam", "share_of_atoms": 0.6, "formation_energy_eV_per_atom": -0.75, "structure_is_from": "the Materials Project"}, {"formula": "HgS", "space_group": "P3_221", "share_of_atoms": 0.4, "formation_energy_eV_per_atom": -0.242, "structure_is_from": "the Materials Project"}], "energy_above_that_mixture_meV_per_atom": 5}, "measured": ["Measured at 215 K: a = 14.063 Å and c = 4.189 Å (Bugaris and Ibers, Acta Crystallographica E, 2008; COD 2219453). The relaxed volume is 1.2% smaller. In the measured cell, the relaxed fractional coordinates put every atom within 0.03 Å of its measured place.", "Measured: band gap 1.61 eV.", "Measured: band gap 1.64 eV (direct).", "Measured: band gap 1.63 eV (single crystal, direct, undoped).", "Measured: density 6.94 g/cm³ (tetragonal, calculated from X-ray cell).", "Measured: density 6.94 g/cm³ (tetragonal).", "Measured: volume 27.62 Å³/atom (215 K, diffraction)."], "structure": {"cell": {"a": 14.006, "c": 4.173}, "sites": [["Cs", "4c", 0.1694, 0.1694, 0], ["Hg", "4c", 0.4014, 0.4014, 0.1083], ["Hg", "8d", 0.0749, 0.652, 0.0085], ["S", "2a", 0, 0, 0.284], ["S", "4c", 0.3163, 0.3163, 0.5061], ["S", "8d", 0.0205, 0.3062, 0.5077]], "relaxed_in": "r²SCAN+rVV10", "before_relaxation": {"source": "a measured one from the Crystallography Open Database", "space_group": "P4_2nm", "cell": {"a": 14.063, "c": 4.189}, "sites": [["Cs", "4c", 0.1689, 0.1689, 0], ["Hg", "4c", 0.4008, 0.4008, 0.1013], ["Hg", "8d", 0.0741, 0.6525, 0.0085], ["S", "2a", 0, 0, 0.2851], ["S", "4c", 0.3172, 0.3172, 0.5038], ["S", "8d", 0.0207, 0.308, 0.5071]]}}, "notes_on_the_results": {"notes": ["Through its 3 S, Hg1 shares corners with 7 Hg (Hg–S–Hg 96 to 111°). Through its 4 S, Hg2 shares corners with 9 Hg (Hg–S–Hg 96 to 157°). That count leaves out Cs.", "The formation energy is relative to bcc Cs, solid Hg and orthorhombic S₈.", "The relaxed crystal is itself among the listed phases, one from the Materials Project, and the Materials Project or the COD lists a sample in its space group.", "No moments survive from a start with parallel spins.", "The band gap is direct, at Γ."]}, "run_times": {"relaxation_and_ground_state": ["r²SCAN+rVV10 single point, 3 runs (30 atoms): from 29 s (81 k-points) to 71 s (12 k-points, spin-polarised) on 16 vCPUs (Intel Xeon), summing to 2.5 min.", "r²SCAN+rVV10 single point (30 atoms, 16 k-points): 23 s on 4 vCPUs (AMD EPYC).", "r²SCAN+rVV10 relaxation (30 atoms, 20 k-points, 7 steps): 2.0 min on 16 vCPUs (Intel Xeon).", "r²SCAN+rVV10 single point with band energies, 2 runs (30 atoms, 32 k-points): 21 s (bands at 3 k-points) and 55 s (bands at 45 k-points) on 16 vCPUs.", "r²SCAN+rVV10+SOC single point with band energies (30 atoms, 16 k-points, bands at 12 k-points): 95 s on 16 vCPUs (AMD EPYC).", "Together these used 2.0 vCPU-hours."]}}